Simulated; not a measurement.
{"formula": "Na2MgCoF7", "space_group": "Imma", "property": "relaxed structure and formation energy", "method": {"name": "r²SCAN+U (U = 2.3 eV on Co)", "program": "dft", "known_error": "On oxides and halides with a U in our tests, it missed measured formation enthalpies by 0.03 eV per atom and volumes by 1% on average. Its competing phases and elements may have used any of our builds. Put on one zero, their energies agreed within 0.13 meV per atom in nine of ten, but about one magnetic run in fifty ended in another state."}, "notes": ["A learned potential took the relaxation's first steps, and DFT finished it. No distortion of lower symmetry was looked for, except any that an order of spins or orbitals brings, so the crystal may be unstable against one.", "The hull is built from a list of measured and predicted phases of these elements, in the same method. Most of those were relaxed by a learned potential and then loosely by DFT, which in a few left the potential's cell as it was.", "The energies of the metals with a U, and of O₂, F₂ and Cl₂, each have a shift that is fitted to measured formation enthalpies.", "In our tests on fluorides of Cr and Co, the method favoured the metal's higher valence by about 0.2 eV per metal atom, which bears on the energy above the hull.", "A label such as Na1 counts that element's sites, in the structure's order.", "The formation energy is relative to bcc Na, hcp Mg, Co's fitted energy and F₂'s fitted energy.", "Our list of phases has no other structure of this formula, so none was compared.", "In our tests on five chlorides and bromides, the gap in r²SCAN with a U was up to 1.5 eV too narrow. We have tested no fluoride, whose gap may be several eV too narrow.", "r²SCAN+U can choose the wrong magnetic order, or give one to a crystal that really has none."], "caution": "Some of these results are doubtful; see the notes after them.", "values": {"formation_energy_eV_per_atom": -2.952, "energy_above_hull_meV_per_atom": 6, "band_gap_eV": 2.68, "gap_is_direct": true, "least_direct_gap_eV": 2.68, "density_g_per_cm3": 3.25, "volume_Å3_per_atom": 12.2, "magnetic_order": "antiferromagnetic", "kind_of_order_is_decided_in_this_method": true, "net_moment_μB_per_formula_unit": 0.0, "dimensions_of_bonding": 3, "is_polar": false, "nearest_neighbours_Å": {"Co–F": 1.92, "Mg–F": 1.92, "Na–F": 2.21}, "neighbours": {"Na1": "8 F (2 at 2.21, 4 at 2.49 and 2 at 2.80 Å, the nearest two 180° apart) [NaF₈ hexagonal bipyramid]", "Na2": "8 F (4 at 2.42 and 4 at 2.69 Å) [distorted NaF₈ cube]", "Mg": "6 F (2 at 1.92 and 4 at 1.97 Å) [MgF₆ octahedron, angles 85 to 95°]", "Co": "6 F at 1.92 Å [CoF₆ octahedron, angles 83 to 97°]", "F1": "2 Mg at 1.92 Å (138° apart) and 2 Na at 2.80 Å", "F2": "1 Co at 1.92 Å and 3 Na (1 at 2.21 and 2 at 2.42 Å)", "F3": "1 Co at 1.92 Å, 1 Mg at 1.97 Å and 2 Na at 2.49 and 2.69 Å"}, "shortest_distances_of_other_pairs_Å": {"Na–Na": 3.58, "Na–Co": 3.58, "Mg–Mg": 3.58, "Na–Mg": 3.62, "Mg–Co": 3.62}, "lowest_mixture_of_other_formulas": [{"formula": "Na3CoF6", "space_group": "P2_1/c", "share_of_atoms": 0.455, "formation_energy_eV_per_atom": -2.708, "structure_is_from": "the Materials Project"}, {"formula": "MgF2", "space_group": "P4_2/mnm", "share_of_atoms": 0.273, "formation_energy_eV_per_atom": -3.849, "structure_is_from": "the Materials Project"}, {"formula": "NaCoF4", "space_group": "P2_1/c", "share_of_atoms": 0.273, "formation_energy_eV_per_atom": -2.486, "structure_is_by_analogy": true}], "energy_above_that_mixture_meV_per_atom": 6}, "structure": {"cell": {"a": 7.167, "b": 10.204, "c": 7.337}, "sites": [["Na", "4a", 0, 0, 0], ["Na", "4c", 0.25, 0.25, 0.25], ["Mg", "4d", 0.25, 0.25, 0.75], ["Co", "4b", 0, 0, 0.5], ["F", "4e", 0, 0.25, 0.8443], ["F", "8h", 0, 0.0919, 0.2721], ["F", "16j", 0.2005, 0.1163, 0.5622]], "relaxed_in": "r²SCAN+U (U = 2.3 eV on Co)", "before_relaxation": {"source": "a guess, made by putting other elements into another crystal's structure, and relaxing or resizing it with learned potentials", "space_group": "Imma", "cell": {"a": 7.027, "b": 9.987, "c": 7.31}, "sites": [["Na", "4a", 0, 0, 0], ["Na", "4c", 0.25, 0.25, 0.25], ["Mg", "4d", 0.25, 0.25, 0.75], ["Co", "4b", 0, 0, 0.5], ["F", "4e", 0, 0.25, 0.8582], ["F", "8h", 0, 0.0892, 0.2758], ["F", "16j", 0.1942, 0.1138, 0.5645]]}}, "notes_on_the_results": {"notes": ["The lowest orders that were compared lie within 1 meV per magnetic atom of each other, so in this method the crystal would order only below about 10 K, if at all, unless other pairs of spins couple more strongly.", "Through its 8 F, Na1 shares edges with 4 Na, 4 Mg and 2 Co, and corners with 2 Na and 2 Co. Through its 8 F, Na2 shares edges with 6 Na, 2 Mg and 4 Co. Through its 6 F, Mg shares edges with 6 Na, and corners with 2 Mg (Mg–F–Mg 138°) and 4 Co. Through its 6 F, Co shares edges with 6 Na, and corners with 2 Na and 4 Mg.", "Occupations of the d shells' natural orbitals, out of 1 for each spin, with U = 2.3 eV on Co: Co, majority 1.00 × 3, 0.99 × 2 and minority 1.00, 0.28, 0.23, 0.10, 0.09.", "The electrons with a U may settle in several states, and this is the lowest that a search found in this cell.", "The band gap is direct, at a point near k = (0.5, 0.44, 0.5). The valence bands are as high at the zone-boundary point k = (0.5, 0, 0.5), to within 0.01 eV. The conduction bands are as low at the zone-boundary point k = (0.5, 0, 0.5), to within 0.01 eV. Here k is in the reciprocal axes of the conventional cell."]}, "run_times": {"relaxation_and_ground_state": ["The learned potential PET-OMat, first guess at the structure, which DFT may not use (22 atoms): 7 s on 4 vCPUs (Intel Xeon).", "r²SCAN+U single point, 7 runs (22 atoms): from 6 s (24 k-points, light settings) to 37 s (45 k-points, spin-polarised) on 4 vCPUs (Intel Xeon), summing to 2.5 min.", "r²SCAN+U single point, 13 runs (spin-polarised, light settings): from 10 s (22 atoms, 4×4×4 k-mesh) to 37 s (44 atoms, 32 k-points) on 16 vCPUs (Intel Xeon), summing to 4.3 min.", "r²SCAN+U search for the lowest filling of the orbitals, 3 runs (22 atoms, 2×2×2 k-mesh, spin-polarised, light settings): 29 s to 7.9 min each on 4 vCPUs (Intel Xeon), summing to 14 min.", "r²SCAN+U relaxation, 9 runs: from 12 s (22 atoms, 144 k-points, 5 steps) to 1.7 min (44 atoms, 72 k-points, spin-polarised, 2 steps) on 16 vCPUs (Intel Xeon), summing to 6.4 min.", "r²SCAN+U single point with band energies, 2 runs (22 atoms, 144 k-points, spin-polarised): 39 s (bands at 37 k-points) and 1.8 min (bands at 134 k-points) on 16 vCPUs (Intel Xeon).", "Together these used 4.6 vCPU-hours."]}}